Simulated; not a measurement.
{"formula": "K6Yb3P5S20", "space_group": "C2/c", "property": "relaxed structure and ground state", "method": {"name": "revPBE", "program": "dft", "in_general": "The crystal is relaxed with density functional theory in a plane-wave PAW code, using revPBE, a GGA functional, with spin. DFT starts from a learned potential's guess (PET-MAD or PET-OMat) where that lies near the starting structure, and from the starting structure too where the guess goes far. A few collinear magnetic orders are tried wherever a moment survives, and the relaxation keeps the starting symmetry unless such an order lowers it. All this is at 0 K, for perfectly ordered crystals, without zero-point energy, spin–orbit coupling, a Hubbard U or long-range dispersion forces.", "caveats": ["The ground state's runs didn't search the filling of the open d or f shell, so a state of lower energy, perhaps with a gap, may have been missed."]}, "notes": ["Yb's 4f electrons are in the valence. Functionals often place such levels poorly, and we haven't tested revPBE on them."], "values": {"volume_Å3_per_atom": 31.7, "density_g_per_cm3": 2.39, "formation_energy_eV_per_atom": -0.947, "band_gap_eV": 0.0, "magnetic_order": "ferromagnetic", "net_spin_moment_μB_per_formula_unit": 3.0, "largest_atomic_spin_moment_μB": 0.56}, "structure": {"cell": {"a": 28.308, "b": 13.149, "c": 26.277, "beta": 118.16}, "sites": [["K", "8f", 0.0288, 0.1768, 0.0235], ["K", "8f", 0.068, 0.209, 0.2317], ["K", "8f", 0.0763, 0.2118, 0.7323], ["K", "8f", 0.1686, 0.3345, 0.5779], ["K", "8f", 0.1753, 0.4168, 0.3577], ["K", "8f", 0.2146, 0.2923, 0.0734], ["Yb", "8f", 0.0132, 0.4868, 0.8787], ["Yb", "8f", 0.1265, 0.0107, 0.4374], ["Yb", "8f", 0.2342, 0.0283, 0.242], ["P", "8f", 0.0709, 0.2673, 0.4095], ["P", "8f", 0.0802, 0.2564, 0.9087], ["P", "8f", 0.1269, 0.4643, 0.6913], ["P", "8f", 0.1706, -0.0035, 0.5934], ["P", "8f", 0.179, 0.0221, 0.3359], ["S", "8f", 0.028, 0.1329, 0.388], ["S", "8f", 0.0346, 0.1288, 0.8994], ["S", "8f", 0.0482, 0.3566, 0.4597], ["S", "8f", 0.0533, 0.3544, 0.3367], ["S", "8f", 0.0501, 0.3371, 0.8318], ["S", "8f", 0.0726, 0.3755, 0.6245], ["S", "8f", 0.0802, 0.4471, 0.2152], ["S", "8f", 0.0787, 0.3564, 0.9691], ["S", "8f", 0.097, 0.0393, 0.5291], ["S", "8f", 0.0999, 0.0173, 0.3171], ["S", "8f", 0.1504, 0.2293, 0.4509], ["S", "8f", 0.1559, 0.2037, 0.9336], ["S", "8f", 0.1658, 0.1285, 0.1388], ["S", "8f", 0.174, 0.4519, 0.1666], ["S", "8f", 0.1794, 0.3789, 0.7612], ["S", "8f", 0.1952, 0.1012, 0.7976], ["S", "8f", 0.1968, 0.1513, 0.302], ["S", "8f", 0.2078, 0.1111, 0.6535], ["S", "8f", 0.2149, 0.0351, 0.0514], ["S", "8f", 0.2247, 0.0204, 0.4243]], "relaxed_in": "revPBE", "starting_structure": "a measured one from the Crystallography Open Database", "before_relaxation": {"space_group": "C2/c", "cell": {"a": 27.12, "b": 12.551, "c": 25.193, "beta": 118.94}, "sites": [["K", "8f", 0.0308, 0.1786, 0.0217], ["K", "8f", 0.0686, 0.2107, 0.2303], ["K", "8f", 0.0722, 0.2054, 0.732], ["K", "8f", 0.1682, 0.3326, 0.577], ["K", "8f", 0.1779, 0.4018, 0.3624], ["K", "8f", 0.2178, 0.2899, 0.0736], ["Yb", "8f", 0.0141, 0.4903, 0.8775], ["Yb", "8f", 0.125, 0.0062, 0.4374], ["Yb", "8f", 0.2327, 0.0302, 0.2434], ["P", "8f", 0.0674, 0.2624, 0.4078], ["P", "8f", 0.0831, 0.2621, 0.9056], ["P", "8f", 0.1267, 0.4623, 0.69], ["P", "8f", 0.1697, 0.0006, 0.5947], ["P", "8f", 0.1773, 0.0278, 0.3362], ["S", "8f", 0.021, 0.1267, 0.3848], ["S", "8f", 0.0341, 0.1338, 0.8969], ["S", "8f", 0.0454, 0.356, 0.4604], ["S", "8f", 0.0503, 0.3509, 0.332], ["S", "8f", 0.0505, 0.3483, 0.8263], ["S", "8f", 0.0679, 0.3733, 0.6204], ["S", "8f", 0.0821, 0.4445, 0.2177], ["S", "8f", 0.0863, 0.3658, 0.9706], ["S", "8f", 0.0935, 0.0479, 0.5278], ["S", "8f", 0.0951, 0.0302, 0.3158], ["S", "8f", 0.1503, 0.2248, 0.4515], ["S", "8f", 0.1599, 0.2024, 0.9277], ["S", "8f", 0.163, 0.1311, 0.1393], ["S", "8f", 0.1736, 0.4496, 0.1634], ["S", "8f", 0.1819, 0.3695, 0.7601], ["S", "8f", 0.1911, 0.1003, 0.7954], ["S", "8f", 0.1958, 0.1628, 0.3013], ["S", "8f", 0.2087, 0.1166, 0.6585], ["S", "8f", 0.2154, 0.0325, 0.0523], ["S", "8f", 0.2264, 0.0249, 0.4279]]}}, "measured": ["The calculation began from the structure of COD 4112969 (Journal of the American Chemical Society, 2004, doi:10.1021/ja0474648)."], "notes_on_the_results": {"notes": ["Relaxed K₆Yb₃P₅S₂₀: space group C2/c, 136 atoms in the primitive cell, 31.70 Å³ per atom, 2.39 g/cm³", "Neighbours: K1 and K3 have 7 S at 3.31 to 3.68 Å. K2 has 6 S at 3.19 to 3.58 Å. K4 has 7 S at 3.37 to 3.63 Å [1 more S at 4.29 Å]. K5 has 7 S at 3.28 to 3.94 Å [1 more S at 4.61 Å]. K6 has 8 S at 3.43 to 3.79 Å [1 more S at 4.54 Å]. Yb1 and Yb3 have 6 S at 2.77 to 2.84 Å. Yb2 has 8 S at 2.88 to 2.96 Å. P1, P2, P3, P4 and P5 have 4 S at 2.04 to 2.09 Å. S1, S2, S3, S5, S6, S7, S8, S9, S11, S12, S13, S15, S16, S18, S19 and S20 have 1 P at 2.04 to 2.08 Å, 1 Yb at 2.77 to 2.96 Å and 2 K at 3.19 to 3.77 Å. S4 and S17 have 1 P at 2.08 to 2.09 Å, 1 Yb at 2.79 to 2.84 Å and 3 K at 3.31 to 3.94 Å. S10 has 1 P at 2.05 Å, 1 Yb at 2.88 Å and 2 K at 3.21 and 3.62 Å. S14 has 1 P at 2.06 Å, 1 Yb at 2.77 Å and 2 K at 3.61 and 3.79 Å. The shortest K–P distance is 3.91 Å.", "DFT ends in this structure both from the starting structure and from a learned potential's guess.", "Formation energy: −0.947 eV per atom, from bcc K (space group Im-3m), fcc Yb (space group Fm-3m), black P (space group Cmce; measured enthalpies usually start from red P or else from white P, which lies higher) and orthorhombic S₈ (space group Fddd).", "Magnetism: undecided, since a doubled cell would be over our limit of 160 atoms, and so no order that alternates from cell to cell was tried. The results here are for the lowest order that was found without doubling the cell, which is ferromagnetic, with a net moment of 3.00 μB per formula unit (μ₀M = 0.032 T). There too, the lowest states are too close to rank with confidence. The moments within atomic spheres, whose radii are about 0.4 of each atom's shortest bond and so grow with it, are Yb1 0.54, Yb2 0.56, Yb3 0.56, S1 0.03, S2 0.06, S5 0.05, S8 0.04, S9 0.04, S12 0.06, S16 0.04, S18 0.04, S19 0.06, S20 0.04 μB.", "This is the lowest state found from 58 collinear starts. On the structure relaxed from parallel spins, rougher runs with fewer k-points give the states these energies in meV per Yb, by the share of pairs that are opposed: parallel, 0; all of Yb1–Yb1 at 6.44 Å, all of Yb3–Yb3 at 6.62 Å and none of Yb2–Yb3 at 7.11 Å, +0.4; half of Yb1–Yb1 at 6.44 Å, all of Yb3–Yb3 at 6.62 Å and none of Yb2–Yb3 at 7.11 Å, +1.6. With the full k-points, and relaxed only where that promised a gain, the best other state lies 0.5 meV per Yb higher. The list leaves out further states, from +1.8 up.", "Band gap (revPBE): none, or under 0.05 eV. Its Fermi level lies about 0.1 eV below a gap of about 2.5 eV, with 12 holes between them for every 136 atoms. The density of states at the Fermi level, averaged over about 0.1 eV, is 0.83 per eV per atom. Its spin polarisation is 94%, in favour of the minority spin. It is a half-metal: the majority spin has a gap of 2.80 eV, with the Fermi level 0.12 eV above the gap's lower edge. But the average reaches an edge of that gap, so the polarisation isn't a half-metal's 100% in the other spin, and the crystal may only be near one."]}, "run_times": {"this_calculation": ["The learned potential PET-MAD, first guess at the structure, which DFT may not use (136 atoms): 44 s on 4 vCPUs (AMD EPYC).", "revPBE single point, with its SCF unconverged, 54 runs (136 atoms, spin-polarised): from 10 min (3 k-points) to 4.4 h (12 k-points, light settings) on 16 vCPUs, summing to 111 h.", "revPBE single point, with its SCF unconverged, 3 runs (136 atoms, 24 k-points, spin-polarised): 2.1 to 3.1 h each on 32 vCPUs (Intel Xeon), summing to 7.4 h.", "revPBE single point, 56 runs (136 atoms, spin-polarised): from 41 min (3 k-points) to 5.8 h (12 k-points, light settings) on 32 vCPUs, summing to 143 h.", "revPBE single point, 6 runs (136 atoms): from 6.2 min (12 k-points, light settings) to 54 min (12 k-points, spin-polarised, light settings) on 16 vCPUs, summing to 2.6 h.", "revPBE relaxation, with its SCF unconverged (136 atoms, 12 k-points, spin-polarised): 93 min on 16 vCPUs (Intel Xeon).", "revPBE relaxation (136 atoms, 12 k-points, spin-polarised, 11 steps): 9.8 h on 32 vCPUs (AMD EPYC).", "revPBE relaxation (136 atoms, 9 k-points, spin-polarised, 8 steps): 2.5 h on 16 vCPUs (Intel Xeon).", "revPBE single point, out of memory, 2 runs (136 atoms, 24 k-points, spin-polarised): 2 to 6 s each on 32 vCPUs (Intel Xeon).", "revPBE single point with band energies, 2 runs (136 atoms, 24 k-points, spin-polarised): 98 min (bands at 42 k-points) and 1.7 h (bands at 48 k-points) on 32 vCPUs (Intel Xeon).", "Together these used 7124 vCPU-hours."]}}